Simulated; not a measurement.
{"formula": "KLaS2", "space_group": "R-3m", "property": "electric field gradients and quadrupole couplings", "method": {"name": "r²SCAN+rVV10", "program": "dft", "known_error": "In our tests on 74 crystals, 83 quadrupole couplings of various elements lay typically 10% from the measured ones, and within 25% four times in five, though small ones can be far off."}, "notes": ["The gradients are for atoms at rest. Vzz is the tensor's principal value of largest size. A coupling is the size of eQVzz/h, for the isotope's tabulated quadrupole moment Q (Stone, IAEA, INDC(NDS)-0833, 2021).", "The remaining notes are on the crystal's structure and ground state.", "The gap in r²SCAN+rVV10 is typically 20 to 30% too narrow, by our tests."], "values": {"sites": {"K": {"Vzz_1e21_V_per_m2": -1.06, "asymmetry": 0.0, "isotope": "39K", "quadrupole_coupling_size_MHz": 1.54, "highest_NQR_line_MHz": 0.772}, "La": {"Vzz_1e21_V_per_m2": 5.76, "asymmetry": 0.0, "Vzz_axis": "along c", "isotope": "139La", "quadrupole_coupling_size_MHz": 28.7, "highest_NQR_line_MHz": 6.15}, "S": {"Vzz_1e21_V_per_m2": 0.31, "asymmetry": 0.0, "isotope": "33S", "quadrupole_coupling_size_MHz": 0.526, "highest_NQR_line_MHz": 0.263}}}, "structure": {"cell": {"a": 4.273, "c": 21.747}, "sites": [["K", "3a", 0, 0, 0], ["La", "3b", 0, 0, 0.5], ["S", "6c", 0, 0, 0.2374]], "relaxed_in": "r²SCAN+rVV10", "starting_structure": "a measured one from the Crystallography Open Database"}, "ground_state": {"method": "r²SCAN+rVV10", "program": "dft", "energy_above_hull_meV_per_atom": 0, "magnetic_order": "none"}, "run_times": {"this_property": ["r²SCAN+rVV10 single point with electric field gradients (4 atoms, 392 k-points): 7 s on 4 vCPUs (AMD EPYC)."]}}